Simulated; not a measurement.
{"formula": "CuAlTeS", "space_group": "Cc", "property": "point defect", "of": {"defect": "S on Te's site"}, "method": {"name": "r²SCAN supercell at one k-point, searched from several starting structures in PBEsol, corrected for its size, and set against HSE06's band edges", "program": "VASP 6.6.1, with our DFT code for the band edges and the permittivity, and pydefect 0.10.1 for the correction"}, "notes": ["Charges from +2 to −4 were calculated, in a supercell of 48 atoms whose images lie 10.5 Å apart. There, at one mean-value k-point, away from Γ, VASP relaxed 25 defect structures with PBEsol, and then, with r²SCAN, the best at each charge that the defect held. A relaxation stops, often at its first step in the second functional, once it is predicted to gain under 4 meV more in the first or 8 meV in the second, and that gain is counted. One that runs out of steps may have up to 50 meV left. The size correction (after Kumagai and Oba) uses a static permittivity of 9.3 to 9.8 by axis.", "The remaining notes are on the crystal's structure and ground state.", "r²SCAN puts Cu's and Ag's filled d levels too high, so such a compound's gap is typically 0.6 to 1.1 eV too narrow, and can close."], "caution": "Some of these results are doubtful; see the notes after them.", "values": {"host_band_gap_eV": 2.48, "stable_charges": [0, -2], "transition_levels": [{"charges": "0/-2", "above_valence_band_eV": 2.37, "below_conduction_band_eV": 0.12}], "formation_energy_with_fermi_level_at_valence_band_top_eV": {"0": 0.21, "-1": 2.69, "-2": 4.94, "-3": 8.16}, "formation_energy_with_fermi_level_in_mid_gap_eV": 0.21, "growth_for_these_energies": {"favours_the_defect": "most", "chemical_potentials_from_elements_at_0_K_eV": {"S": -1.09, "Te": 0.0}, "in_equilibrium_with": ["the phases into which the crystal would decompose, in its place", "solid CuAlS₂ from the Materials Project", "solid CuAlTe₂ from the Materials Project"]}, "capture_of_a_carrier": {"charge_before": -2, "captures": "hole", "zero_phonon_line_eV": 2.25, "relaxation_energy_eV": 0.34, "mean_phonon_energy_meV": 31, "huang_rhys_factor": 11.0, "classical_barrier_to_nonradiative_capture_eV": 2.65, "emission_peak_if_radiative_eV": 1.91, "emission_width_at_300_K_eV": 0.33}}, "structure": {"cell": {"a": 8.003, "b": 8.001, "c": 6.83, "beta": 124.73}, "sites": [["Cu", "4a", 0, 0.1511, 0], ["Al", "4a", 0.0449, 0.3941, 0.4986], ["Te", "4a", 0.148, 0.121, 0.7497], ["S", "4a", 0.15, 0.3788, 0.249]], "relaxed_in": "r²SCAN", "starting_structure": "a calculated one from the Open Quantum Materials Database"}, "ground_state": {"method": "r²SCAN", "program": "our DFT code", "energy_above_hull_meV_per_atom": 45, "magnetic_order": "none"}, "notes_on_the_results": {"notes": ["Aligned by the mean electrostatic potential, HSE06's valence-band top lies 0.63 eV below r²SCAN's, and its conduction-band bottom 0.02 eV above r²SCAN's, whose gap is 1.83 eV with the supercell's settings. These values leave out spin–orbit coupling, which narrows the ground state's gap by 0.02 eV. Unless it is said below, a deep level stays put while those edges move, so its depth changes by that edge's shift.", "The level (0/−2) takes more than one electron at once (negative U), and there the charge −1 lies 0.11 eV higher.", "At a charge of 0, it has 2 Al at 2.32 Å and 2 Cu at 2.36 to 2.41 Å, where Te had 2 Cu at 2.59 Å and 2 Al at 2.61 Å. At a charge of −2, it has 2 Al at 2.21 to 2.49 Å and 2 Cu at 2.29 to 2.36 Å, where Te had 2 Cu at 2.59 Å and 2 Al at 2.61 Å, and lies 0.4 Å off the site, and one Cu atom has moved 1.4 Å off its site.", "These energies put the crystal 45 meV per atom above its competing phases of other formulas, so it is taken as level with them, which narrows the chemical potentials' range or fixes them.", "At a charge of −2 the defect can capture a hole from the valence-band top, which frees 2.25 eV. The atoms then move, by 3.9 amu^½ Å in mass-weighted distance, and give 0.34 eV to phonons, so the emission peaks at 1.91 eV. Of that relaxation, 0.04 eV is the correction for the cell's size, mostly for the ions' polarisation beyond it. The motion and its forces are only those within the cell. By the forces that set off that motion, the phonons' mean energy is 31 meV, and so the Huang–Rhys factor is 11. That makes the band 0.24 eV wide at half its height in the cold, and 0.33 eV at 300 K. The two states' parabolas cross 2.6 eV up, which is the classical barrier to capture without light. Any error in HSE06's gap passes into these energies. This capture is at the level (−1/−2), 2.25 eV above the valence-band top and 0.23 eV below the conduction-band bottom. That isn't among the levels above, since the state at a charge of −1 misses being stable by 0.11 eV where it comes nearest. In that state, with one unpaired electron and 67% of the atoms' spin on two Cu, one Al and two S, it has 2 Al at 2.26 to 2.41 Å and 2 Cu at 2.32 Å, where Te had 2 Cu at 2.59 Å and 2 Al at 2.61 Å, and lies 0.3 Å off the site, and one Cu atom has moved 1.3 Å off its site. Stiff modes rule the phonons' mean energy, so the Huang–Rhys factor is a lower bound. In our tests in GaN, this method's emission peaks were 0.15 to 0.9 eV too low.", "At a charge of −3 and −4 at least one starting structure didn't settle, or rearranged the whole cell, and is left out. That near the conduction-band bottom, and at so high a charge, (0/−2) may not lie in the gap at all, given the error of the correction for the cell's size.", "With the Fermi level at the valence-band top, the formation energy is 11.06 eV at a charge of −4. By these runs that charge is never stable, and in a larger cell the defect may not keep it.", "With the Fermi level less than 0.01 eV below the conduction-band bottom its energy is below zero, so it would form until it had pushed the Fermi level back.", "The size correction reaches 1.9 eV, so the energy at a charge of −3 is less sure. An electron that might trap itself beside it wasn't sought. Only the nearest neighbours are listed, so longer bonds may be left out. HSE06 often makes so wide a gap too narrow, by a few tenths of an eV or, in the widest, by over 2 eV, so levels may lie further from one edge or both than is given, and one just inside the true gap may be missed. The edges' error also passes into the formation energies of charged states, and of those with a shallow or localised carrier."], "on_the_method": {"known_error": "This sort of defect wasn't checked systematically, but donors' levels deeper than 0.1 eV were 0.4 eV from measured ones on average, and anion vacancies' 0.6 eV; formation energies were 0.5 eV off for Schottky and Frenkel pairs, nearly all in halides, and a like calculation of neutral oxygen vacancies was 0.8 eV off."}}, "run_times": {"this_property": ["Our DFT code, r²SCAN single point (8 atoms, 60 k-points): 6 s on 4 vCPUs (AMD EPYC 9R45).", "Our DFT code, HSE06 single point with band energies (8 atoms, 60 k-points, bands at 2 k-points): 96 s on 16 vCPUs (Intel Xeon).", "Our DFT code, r²SCAN single point with band energies (8 atoms, 5×5×5 k-mesh, bands at 4 k-points): 8 s on 4 vCPUs (AMD EPYC 9R45).", "Our DFT code, r²SCAN DFPT Γ-point phonons, permittivity and Born charges with their ground state (8 atoms, 80 k-points, 288-point k-mesh for the density and further k-points of its own for the field's response): 86 s on 16 vCPUs (AMD EPYC).", "pydefect, finite-size charge corrections, 27 runs: 2 to 3 s each on 4 vCPUs (AMD EPYC), summing to 65 s.", "Its runs, timed or not, include those on the perfect crystal, and any on an element, but not those behind its hull of competing phases."]}}